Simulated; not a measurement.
{"material": "amorphous Si₂₅Sb₁₅Se₆₀", "nominal_atomic_percent": {"Sb": 15.0, "Se": 60.0, "Si": 25.0}, "how_its_cells_were_made": "A learned potential (a NEP) cooled 6 melts of about 100 atoms (starting temperature 1200 K) at 0.7 K/ps, under 0.3 GPa, and another, PET-MAD, annealed them. VASP, in r²SCAN+rVV10 without spin, then relaxed each glass's atoms and volume at 0 K. The melts were cooled under a load, which was chosen to bring six trial glasses near their measured densities. So fast a quench leaves more disorder than a real glass has, and the composition may really crystallise or unmix.", "cell": "Number 4 of 6. One cell's values scatter about the glass's.", "atoms_in_the_cell": {"Sb": 16, "Se": 62, "Si": 26}, "structure": {"method": "A learned potential's quench, last relaxed in r²SCAN+rVV10 by our DFT code.", "cubic_cell_side_angstrom": 14.781, "positions_angstrom": {"Sb": [[7.99, 11.85, 5.4], [4.47, 14.4, 9.53], [2.49, 9.73, 4.75], [5.84, 14.65, 7.04], [5.68, 10.28, 6.02], [13.97, 7.87, 6.62], [2.83, 6.93, 5.33], [4.55, 12.14, 4.09], [2.17, 5.47, 11.56], [0.25, 6.83, 4.01], [9.8, 5.01, 3.2], [8.73, 9.19, 4.1], [1.58, 6.94, 7.91], [3.31, 13.56, 6.27], [0.64, 4.2, 7.76], [4.18, 3.85, 0.71]], "Se": [[1.61, 6.16, 14.0], [1.09, 9.01, 2.77], [3.41, 8.76, 11.79], [6.19, 9.03, 3.15], [5.32, 11.86, 11.86], [10.49, 10.15, 2.42], [1.6, 13.84, 1.12], [9.03, 7.11, 2.13], [7.85, 13.45, 13.72], [4.67, 1.28, 0.83], [6.29, 2.25, 4.21], [4.38, 7.76, 0.63], [13.71, 11.67, 3.28], [4.09, 3.71, 11.94], [9.61, 6.25, 8.56], [7.63, 3.28, 7.34], [13.46, 1.24, 8.72], [6.84, 13.31, 3.6], [13.41, 0.99, 2.83], [8.72, 2.93, 13.8], [3.42, 4.39, 3.17], [0.48, 10.19, 6.63], [10.21, 2.54, 9.68], [13.0, 11.23, 13.02], [11.28, 5.02, 11.82], [12.86, 12.01, 9.39], [5.78, 6.63, 8.32], [4.11, 3.87, 6.86], [12.93, 4.93, 8.23], [5.23, 11.09, 8.54], [1.19, 9.83, 14.27], [11.17, 2.56, 5.83], [9.7, 1.41, 1.89], [7.51, 9.83, 14.44], [4.67, 11.62, 0.61], [2.6, 0.24, 12.59], [8.6, 9.48, 7.8], [10.63, 14.26, 7.64], [8.53, 12.29, 10.13], [11.58, 4.61, 1.28], [6.45, 0.65, 10.94], [11.64, 10.86, 6.01], [14.63, 3.97, 5.25], [14.6, 8.55, 10.89], [6.61, 5.94, 4.83], [12.46, 7.81, 14.07], [6.58, 4.61, 1.43], [7.45, 4.4, 10.94], [2.69, 1.05, 5.1], [10.55, 13.7, 4.01], [10.95, 8.72, 11.04], [2.66, 1.48, 9.26], [1.46, 11.93, 11.1], [0.55, 3.42, 11.43], [12.21, 2.17, 13.6], [11.63, 13.4, 0.38], [1.05, 2.48, 0.42], [11.5, 6.13, 4.95], [8.75, 6.73, 13.48], [13.57, 14.57, 11.92], [7.16, 8.67, 10.79], [14.23, 13.7, 6.27]], "Si": [[5.71, 9.61, 1.01], [11.34, 1.63, 7.91], [12.5, 4.41, 6.04], [13.74, 11.6, 5.55], [11.47, 11.61, 3.81], [10.82, 7.09, 12.65], [7.8, 7.6, 8.86], [13.04, 0.11, 14.14], [7.04, 13.34, 11.57], [2.49, 2.18, 11.4], [9.13, 4.72, 12.49], [14.0, 12.4, 11.35], [6.38, 11.73, 13.89], [6.13, 4.94, 6.82], [2.61, 0.83, 0.03], [12.84, 13.91, 8.08], [4.69, 1.86, 5.83], [8.74, 4.18, 9.09], [2.72, 8.17, 13.92], [11.44, 14.76, 2.2], [1.39, 9.83, 11.99], [12.83, 9.1, 12.23], [5.67, 4.33, 3.48], [14.67, 0.58, 0.96], [10.62, 2.82, 0.33], [7.28, 10.52, 9.4]]}}, "density": {"method": "The volume that VASP's r²SCAN+rVV10 gave after the learned potential's quench.", "known_error": "It was about 4% under the measured density in 32 chalcogenide glasses and films.", "g_per_cm3": 3.89}, "thermal_conductivity": {"method": "Calculated by the harmonic theory of Allen and Feldman, in r²SCAN+rVV10 without spin, by our plane-wave PAW DFT code. That relaxed the cell's atoms again at its volume, to 0.003 eV/Å, and found its force constants by perturbation theory, at 300 eV and Γ. They were interpolated to 4×4×4 wavevectors, with the long-ranged forces of the Born charges. A mode's diffusivity sums its couplings to the others by the heat flux, and we gave that sum's delta function a Gaussian's standard deviation of 0.44 meV, which is four spacings of the lower half of the modes. The modes have Bose–Einstein statistics, and the structure is frozen at every temperature. Anharmonicity, the long free paths of sound waves, any electrons' heat and a film's interfaces are left out.", "known_error": "It usually reads low, and it failed its check on changes. For about 35 chalcogenide glasses and films at room temperature, it gave a median of about 0.75 of the measured value, and 0.6 to 1.15 for eight in ten. Most bulk selenides read about 0.7, as did Ge₂Sb₂Te₅, the best-measured film, while one laboratory's films and two Te-rich glasses mostly read high. It followed the changes among bulk Ge–Ga–Se glasses, but among like tellurides it did worse than assuming none. Other temperatures are unchecked, and many such glasses soften or crystallise below 600 K.", "at_300_k_w_per_m_k": 0.146, "along_x_y_and_z_at_300_k_w_per_m_k": [0.116, 0.177, 0.144], "by_temperature_w_per_m_k": {"100 K": 0.122, "150 K": 0.133, "200 K": 0.139, "250 K": 0.143, "300 K": 0.146, "400 K": 0.149, "500 K": 0.15, "600 K": 0.151}}, "dielectric_response": {"method": "Perturbation theory in r²SCAN+rVV10 by our DFT code, on one shifted k-point, with the ions' part from the harmonic modes at Γ. One soft mode can dominate that part in a cell.", "known_error": "These weren't checked against measurements, and defect levels in a quenched cell's gap can inflate them. In 99 chalcogenide cells the electronic constant was a median 6% above that of a method in VASP, and the static one 9%.", "electronic_dielectric_constant": 6.11, "static_dielectric_constant": 8.84, "mean_born_charges_e": {"Sb": 1.33, "Se": -1.34, "Si": 2.37}}, "run_times": ["r²SCAN+rVV10 relaxation, perturbation theory with a field and Allen–Feldman sums in our DFT code (104 atoms): 1,157 s on 16 vCPUs (AMD EPYC)."]}